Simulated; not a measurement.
{"formula": "Ag2PbNpCl8", "space_group": "P-1", "property": "orbital make-up of the electronic states", "method": {"name": "r²SCAN+U (U = 1 eV on Np), with Löwdin's projections of the states", "program": "dft", "known_error": "We haven't tested it with a U on an f shell, and without a U another choice of orbitals often changes a share by 10 to 60% of itself, and typically moves a centre by 0.1 eV, or by 0.3 for an early metal's d and 0.7 for a metal's p."}, "notes": ["The DFT code projects the states on free atoms' orbitals, made orthogonal by Löwdin's method, and our own script averages over energy, so counts and shares are approximate.", "A shell's centre is the mean energy of the middle 80% of its filled states, over all its element's atoms, and its marks are the means around their 10% and 90% points. Its count includes its share of the bonds, so a formally empty shell has one too.", "Energies are from the valence-band top, and states are counted down to −12 eV, or −17 for Pb 6s, Pb 6p, Np 6d and Cl 3p. A shell may have gaps between its marks, so its centre is a mean and needn't be a level. Weight in a distant band can pull a mark far out, and the centre too.", "The U lowers the filled states of the shell that it acts on and raises the empty ones, so these figures depend on its size.", "In reality the 5f states of Np are much changed by spin–orbit coupling and by correlation, which are left out, so their figures are only a rough guide.", "The shares of the highest filled and the lowest empty state are means over any states that are degenerate with them. Those within 0.3 eV can differ, since a flatter band nearby can outweigh that state.", "The rest of the states lies in shells that aren't named, such as most elements' outer s, or in no orbital, as between the atoms. Most metals' empty p shells aren't projected on, so their neighbours' counts and shares take in part of that weight.", "The d shell of Np is wide enough to take in part of the neighbours' states, so its weight in the filled states can be too high.", "These states are calculated without spin–orbit coupling, which would split Pb 6p.", "The remaining notes are on the crystal's structure and ground state.", "The ground state's moments on neptunium are the spins alone, without the orbital moments that spin–orbit coupling brings. The real moments on neptunium, and their order, may be quite different, or they may vanish.", "r²SCAN+U can choose the wrong magnetic order, or give one to a crystal that really has none."], "caution": "The crystal's structure or ground state is in some doubt; see the notes after the results.", "values": {"filled_shells": {"Ag 4d": {"electrons_per_atom": 9.9, "centre_eV": -1.86, "lower_mark_eV": -3.5, "upper_mark_eV": -0.6}, "Pb 6s": {"electrons_per_atom": 2.0, "centre_eV": -6.74, "lower_mark_eV": -8.0, "upper_mark_eV": -1.5}, "Pb 6p": {"electrons_per_atom": 1.2, "centre_eV": null, "lower_mark_eV": null, "upper_mark_eV": -1.8}, "Np 6d": {"electrons_per_atom": 2.1, "centre_eV": null, "lower_mark_eV": null, "upper_mark_eV": -2.2}, "Np 5f": {"electrons_per_atom": 3.8, "centre_eV": -1.89, "lower_mark_eV": -3.0, "upper_mark_eV": -1.1}, "Cl 3p": {"electrons_per_atom": 5.4, "centre_eV": -2.77, "lower_mark_eV": -4.0, "upper_mark_eV": -1.0}}, "shares_within_0.3_eV_of_the_valence_band_top_percent": {"Cl 3p": 50, "Ag 4d": 42, "Pb 6s": 3, "Np 5f": 1, "Np 6d": 1, "Pb 6p": 1, "the rest": 2}, "shares_within_0.3_eV_of_the_conduction_band_bottom_percent": {"Np 5f": 84, "Cl 3p": 14, "Ag 4d": 1, "the rest": 2}, "shares_of_the_highest_filled_state_percent": {"Cl 3p": 53, "Ag 4d": 37, "Pb 6s": 4, "Np 5f": 4, "the rest": 2}, "shares_of_the_lowest_empty_state_percent": {"Np 5f": 86, "Cl 3p": 12, "the rest": 2}, "other_spins_edge_below_the_valence_band_top_eV": 0.07, "other_spins_edge_above_the_conduction_band_bottom_eV": 0.71, "top_and_bottom_have_opposite_spins": false}, "structure": {"cell": {"a": 6.582, "b": 6.631, "c": 8.55, "alpha": 106.83, "beta": 89.4, "gamma": 100.58}, "sites": [["Ag", "2i", 0.4995, 0.6807, 0.1995], ["Pb", "1a", 0, 0, 0], ["Np", "1b", 0, 0, 0.5], ["Cl", "2i", 0.0921, 0.742, 0.2154], ["Cl", "2i", 0.1309, 0.7813, 0.6754], ["Cl", "2i", 0.3656, 0.2337, 0.5127], ["Cl", "2i", 0.4026, 0.256, 0.0703]], "relaxed_in": "r²SCAN+U (U = 1 eV on Np)", "starting_structure": "a calculated one from the Alexandria database"}, "ground_state": {"method": "r²SCAN+U", "program": "dft", "energy_above_hull_meV_per_atom": 37, "magnetic_order": "ferromagnetic", "kind_of_order_is_decided_in_this_method": false}, "notes_on_the_results": {"notes": ["Part of Pb 6p lies far down, among the s bands, which pull its lower mark down to −14.7 eV, and can pull its centre too, which comes out at −4.91 eV, so neither is given as a value.", "Part of Np 6d lies far down, among the s bands, which pull its lower mark down to −15.1 eV, and can pull its centre too, which comes out at −5.67 eV, so neither is given as a value.", "The remaining notes are on the crystal's structure and ground state.", "The magnetic order is undecided, since the lowest states are too close to rank with confidence.", "The gap depends on the order: in r²SCAN+U and on the same k-points, another state, with opposed spins and no net moment, has a gap that is 0.06 eV wider.", "The electrons with a U may settle in several states, and this is the lowest that a search found in this cell."]}, "run_times": {"this_property": ["r²SCAN+U single point with density of states (12 atoms, 48 k-points, 567-point k-mesh for the density of states, spin-polarised): 1.8 min on 16 vCPUs (Intel Xeon)."]}}